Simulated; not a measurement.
{"formula": "Co2NiIr2", "space_group": "P-1", "property": "magnetocrystalline anisotropy and orbital moments", "method": {"name": "r²SCAN with spin–orbit coupling, in the projected form, by second variation, summed by tetrahedra, without the spins' canting", "program": "dft", "known_error": "On 20 ferromagnetic metals in our tests, given their measured structures and orders, it had the measured easy direction for 16 and the anisotropy constant within a factor of two for 10, but another order can reverse its sign. r²SCAN has no unique form for spins that can tilt. On 60 random magnets with small cells, in the DFT code but with smearing, older PAW data and coarser k-meshes, the spin–orbit part in its multicollinear form, which we trust less, differed from the projected form's by a median of 21%, and had the other sign for 6."}, "notes": ["The anisotropy field is 2K/M, the magnetic hardness is √(K/μ₀M²), and the bound on the energy product is for a coercivity as large as that field.", "With so heavy an element, second variation can be a third off a self-consistent result.", "The anisotropy is for 0 K, and includes the dipolar energy. We haven't tested the orbital moments against measurements.", "An element's sites are numbered as they come in the structure.", "The remaining notes are on the crystal's structure and ground state.", "r²SCAN puts the magnetic metals Cr, Fe and Co too low in energy beside many of their compounds, so one that has been made can seem unstable, most of all where that element is among its competing phases.", "r²SCAN can give a metal moments that are too large, or that the real one lacks, and can choose the wrong order."], "structure": {"cell": {"a": 4.537, "b": 4.941, "c": 6.109, "alpha": 104.28, "beta": 111.12, "gamma": 90.16}, "sites": [["Co", "2i", 0.0179, 0.4538, 0.2034], ["Co", "2i", 0.3839, 0.3629, 0.6032], ["Ni", "2i", 0.4151, 0.2658, 0.0027], ["Ir", "2i", 0.1918, 0.9445, 0.1959], ["Ir", "2i", 0.2202, 0.8535, 0.6078]], "relaxed_in": "r²SCAN", "starting_structure": "a calculated one from the Alexandria database"}, "values": {"anisotropy_constant_MJ_per_m3": 6.53, "anisotropy_energy_meV_per_magnetic_atom": 0.84, "easy_axis": "[0 1 0.46]", "hard_axis": "[0.98 −0.24 1]", "direction_is_clear_of_the_k_point_error": true, "anisotropy_field_T": 16, "magnetic_hardness_parameter": 2.76, "bound_on_the_energy_product_kJ_per_m3": 214, "spin_magnetisation_T": 1.04, "orbital_moments_μB": {"spins along [0 1 0.46]": {"Co1": 0.094, "Co2": 0.091, "Ni": 0.028, "Ir1": 0.037, "Ir2": 0.037}, "spins along [1 0.31 −0.21]": {"Co1": 0.086, "Co2": 0.092, "Ni": 0.036, "Ir1": 0.062, "Ir2": 0.048}}}, "ground_state": {"method": "r²SCAN", "program": "dft", "energy_above_hull_meV_per_atom": 42, "magnetic_order": "ferromagnetic"}, "notes_on_the_results": {"notes": ["Spin–orbit coupling is added to the collinear state by second variation. In r²SCAN the spin moments within atomic spheres are Co1 2.08, Co2 2.03, Ni 0.79, Ir1 0.45, Ir2 0.46 μB. The magnetic atoms are taken to be those of Co1, Co2 and Ni.", "The easiest direction is [0 1 0.46]. Spins along [1 0.31 −0.21] cost 0.84 meV per magnetic atom more, and along [0.98 −0.24 1], the hardest, 1.33. The barrier between the first two is K = 6.53 MJ/m³, to within about 0.19 from the k-points and how they are summed.", "In meV per magnetic atom, the energy along [1 0.31 −0.21] less that along [0 1 0.46] is made of +0.80 from spin–orbit coupling in second variation with smearing, +0.05 from removing the smearing and −0.01 from the dipolar fields between the atoms (without a sample's shape). Half the change in each element's spin–orbit energy is Co −0.43, Ni −0.04, Ir +1.18. That splits what two elements cause together equally between them, and would add up to the first part if second order were exact.", "Orbital moments are means over a site's atoms, projected on orthogonalised (Löwdin) atomic orbitals, in second variation, and positive where parallel to the atom's spin.", "The dipolar part is summed over the spin density of the run without spin–orbit coupling. It leaves out each atom's field on itself, taking an atom to be all the points that lie nearest to it.", "In its projected form, r²SCAN sees the spin density only along the direction that is being tested, so a tilt of the spins away from that direction has no exchange field. Symmetry lets the spins cant when they lie along some of these directions. The projected form leaves out the energy of that canting, which can exceed the whole anisotropy, and reverse its sign.", "The finest k-mesh has 2,880 points. The directions' energies are summed on it by tetrahedra, which have no smearing but converge more slowly with the k-mesh. The density, the spin and orbital moments and the elements' shares have a Gaussian smearing of 0.1 eV. The PAW data and the cutoff, of 627 eV, are the defaults of the DFT code."]}, "run_times": {"this_property": ["r²SCAN single point (10 atoms, 360 k-points, spin-polarised): 57 s on 8 vCPUs (Intel Xeon).", "NumPy and SciPy, dipolar sum over the spin density: 4 s on 8 vCPUs (Intel Xeon).", "r²SCAN single point with force-theorem magnetic anisotropy, continued from the converged state (10 atoms, 360 k-points, 2,880-point k-mesh for the non-self-consistent bands, spin-polarised): 12 min on 8 vCPUs (Intel Xeon).", "Together these used 1.8 vCPU-hours."]}}